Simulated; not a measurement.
{"formula": "SrAgSF", "space_group": "P4/nmm", "property": "point defect", "of": {"defect": "F vacancy"}, "method": {"name": "HSE06 supercell at one k-point, with the atoms held where r²SCAN left them after a search in PBEsol, and corrected for its size", "program": "VASP 6.6.1, with our DFT code for the band gap and the permittivities, and pydefect 0.10.1 for the correction", "known_error": "Seven anion vacancies' levels were 0.5 eV from measured ones on average."}, "notes": ["Charges from +1 to −1 were calculated, in a supercell of 64 atoms whose images lie 11.5 Å apart. There, at one mean-value k-point, away from Γ, VASP relaxed five defect structures with PBEsol, and then, with r²SCAN, the best at each charge that the defect held. A relaxation stops, often at its first step in the second functional, once it is predicted to gain under 4 meV more in the first or 8 meV in the second, and that gain is counted. One that runs out of steps may have up to 50 meV left. The size correction (after Kumagai and Oba) uses a static permittivity of 11 to 26 by axis.", "A shallow level's depth isn't the hybrid's own, since the model takes its mass and permittivity from the study in r²SCAN.", "The remaining notes are on the crystal's structure and ground state.", "r²SCAN puts Cu's and Ag's filled d levels too high, so such a compound's gap is typically 0.6 to 1.1 eV too narrow, and can close."], "caution": "Some of these results are doubtful; see the notes after them.", "structure": {"origin_choice": 2, "cell": {"a": 4.066, "c": 9.117}, "sites": [["Ag", "2a", 0.75, 0.25, 0], ["Sr", "2c", 0.25, 0.25, 0.345], ["S", "2c", 0.25, 0.25, 0.8067], ["F", "2b", 0.75, 0.25, 0.5]], "relaxed_in": "r²SCAN", "starting_structure": "a calculated one from the Materials Project"}, "values": {"host_band_gap_eV": 2.32, "stable_charges": [1, 0], "transition_levels": [{"charges": "+1/0", "above_valence_band_eV": 2.3, "below_conduction_band_eV": 0.01, "kind": "shallow donor"}]}, "ground_state": {"method": "r²SCAN", "program": "our DFT code", "energy_above_hull_meV_per_atom": 0, "magnetic_order": "none"}, "notes_on_the_results": {"notes": ["The perfect crystal gains by a distortion that a defect or a carrier set off in another calculation, so it is probably unstable at 0 K, and these numbers are for the undistorted form.", "VASP then ran HSE06 on two of the defect's structures and on the perfect cell, with the atoms held. Those are the states that were stable in r²SCAN or might become so, and the hybrid hasn't tested any other charge. The valence-band top is the perfect cell's highest level, moved by r²SCAN's step from its k-point to the true top, and the gap of 2.3 eV is HSE06's by our DFT code.", "As the Fermi level rises through the gap, the defect's charge goes from +1 to 0. (+1/0) is shallow: no deeper state of its electron was found, and a hydrogen-like model with a calculated band mass of 0.39 free-electron masses binds it by roughly 0.014 eV. No negative state was found to be stable in the gap.", "Counting from the valence-band top, the study from r²SCAN's energies, in the same gap, has (+1/0) shallow, about 0.014 eV from the conduction-band bottom by a hydrogen-like model.", "At a charge of +1, its 4 nearest Sr (at first 2.48 Å away) move about 0.2 Å outwards, and its 4 nearest F (at first 2.88 Å away) move about 0.15 Å inwards.", "In HSE06 some of the charge is in a band at a charge of 0, so that state is left out.", "These further numbers aren't settled. A state at a charge of 0 isn't counted, since some of the charge is in a band. If it is counted, then by HSE06's own states, at +1 and 0, (+1/0) lies 0.21 eV inside the conduction band. The energy of so spread an electron depends on the cell. At its one k-point, the perfect crystal's lowest empty level lies 0.53 eV above the conduction-band bottom, and the electron gains up to 0.11 eV by exchange with itself.", "Another form of this crystal is 3 meV per atom lower, so this one may be unstable to a distortion that this supercell can't hold."]}, "run_times": {"this_property": ["Our DFT code, r²SCAN single point (8 atoms, 64 k-points): 5 s on 4 vCPUs (AMD EPYC).", "Our DFT code, HSE06 single point (8 atoms, 64 k-points): 16 s on 16 vCPUs (AMD EPYC).", "Our DFT code, r²SCAN single point with band energies (8 atoms, 128 k-points, bands at 4 k-points): 7 s on 4 vCPUs (AMD EPYC).", "Our DFT code, r²SCAN DFPT Γ-point phonons, permittivity and Born charges with their ground state (8 atoms, 100 k-points, further k-points of its own for the field's response): 27 s on 16 vCPUs (AMD EPYC).", "Our DFT code, r²SCAN DFPT Γ-point phonons with their ground state (8 atoms, 384 k-points): 41 s on 16 vCPUs (AMD EPYC).", "pydefect, finite-size charge corrections, 5 runs: 2 s each on 4 vCPUs (AMD EPYC), summing to 10 s.", "Its runs, timed or not, include those on the perfect crystal, and the semilocal search for the defect's structures."]}}